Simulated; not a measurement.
{"formula": "Ba2CdS3", "space_group": "Pnma", "property": "Bader charges", "method": {"name": "r²SCAN+rVV10, with Bader's analysis of the density", "program": "our DFT code", "known_error": "In our tests on over 100 crystals, our DFT code's and VASP's mean charges of an element differed by 0.01 e in the median, and by about 0.3 e at most, in perchlorates, where our DFT code's match a calculation with all the electrons."}, "notes": ["Sites are numbered by element in the order of the structure's list, and are given only where an element's atoms differ by 0.05 e or more.", "A Bader charge is not an oxidation state: in a salt it's usually smaller, and in an alloy it also counts how the atoms share the space.", "Our own script averages the atoms' charges, and gives any maximum of the density on a bond between two like atoms of a non-metal or metalloid to those atoms.", "The remaining notes are on the crystal's structure and ground state.", "The gap in r²SCAN+rVV10 is typically 20 to 30% too narrow, by our tests."], "values": {"mean_charges_e": {"Ba": 1.48, "Cd": 0.81, "S": -1.26}, "charges_of_unlike_sites_e": {"S1": -1.18, "S2": -1.3, "S3": -1.29}, "mean_basin_volumes_Å3": {"Ba": 26.8, "Cd": 19.0, "S": 31.5}}, "structure": {"cell": {"a": 8.924, "b": 4.345, "c": 17.258}, "sites": [["Ba", "4c", 0.0785, 0.25, 0.2145], ["Ba", "4c", 0.2361, 0.25, 0.9578], ["Cd", "4c", 0.1215, 0.25, 0.6311], ["S", "4c", 0.0149, 0.25, 0.4038], ["S", "4c", 0.1847, 0.25, 0.775], ["S", "4c", 0.3803, 0.25, 0.5722]], "relaxed_in": "r²SCAN+rVV10", "starting_structure": "a measured one from the Crystallography Open Database"}, "ground_state": {"method": "r²SCAN+rVV10", "program": "our DFT code", "energy_above_hull_meV_per_atom": 0, "magnetic_order": "none"}, "run_times": {"this_property": ["Our DFT code, r²SCAN+rVV10 single point with Bader charges (24 atoms, 72 k-points): 33 s on 16 vCPUs (AMD EPYC)."]}}